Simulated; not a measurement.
{"formula": "Rh2SnGe", "space_group": "P2_1/c", "property": "Mössbauer parameters", "of": {"nucleus": "119Sn"}, "method": {"name": "r²SCAN", "program": "dft", "known_error": "In our tests its isomer shifts missed 27 measured ones by 0.12 mm/s on average, and its splittings were typically a quarter off, and too large for tin(II)."}, "notes": ["The parameters are for atoms at rest. Velocities are for the γ ray of 23.87 keV. The splitting has the sign of eQVzz, for the excited level's tabulated quadrupole moment Q of −132 mb (Stone, IAEA, INDC(NDS)-0833, 2021).", "The isomer shift is against CaSnO₃ or SnO₂, from the density at the nucleus by a straight line that is fitted to the measured shifts of 27 sites. How well it ranks similar crystals hasn't been tested.", "Spin–orbit coupling is left out, which can move the gradients at and beside Sn. In our tests it moved some heavy elements' by next to nothing, and Bi's in Bi₂Se₃ by over half.", "Where the asymmetry is near 1, the signs and Vzz's axis say little."], "structure": {"cell": {"a": 7.241, "b": 6.483, "c": 5.731, "beta": 89.92}, "sites": [["Rh", "4e", 0.0965, 0.2105, 0.4935], ["Rh", "4e", 0.3337, 0.7172, 0.0088], ["Sn", "4e", 0.3808, 0.0982, 0.2119], ["Ge", "4e", 0.1191, 0.556, 0.2997]], "relaxed_in": "r²SCAN", "starting_structure": "a calculated one from the Alexandria database"}, "values": {"sites": {"Sn": {"isomer_shift_mm_per_s": 1.75, "quadrupole_splitting_mm_per_s": -0.92, "Vzz_1e21_V_per_m2": 9.74, "asymmetry": 0.94, "Vzz_axis": "at 83° to its shortest bond (to Rh)"}}}, "ground_state": {"method": "r²SCAN", "program": "dft", "energy_above_hull_meV_per_atom": 0, "magnetic_order": "none"}, "notes_on_the_results": {"notes": ["By Löwdin's projections, Sn's valence shell holds 1.39 s and 2.50 p electrons, of which the p orbital along the axis of Vzz holds 0.77 electrons, and the two across it 0.86 each on average. These counts move charge from anions to cations, so they compare only between sites with like neighbours, and to about 0.03 electron. In our tests an imbalance of under 0.2 electron followed the gradient poorly. In a few test crystals an s electron was worth about +3.6 mm/s of shift, and a p electron −0.4."]}, "run_times": {"this_property": ["r²SCAN single point with electric field gradients, 2 runs (16 atoms): 20 s (336 k-points) and 23 s (672 k-points) on 16 vCPUs (AMD EPYC).", "r²SCAN single point (16 atoms, 336 k-points): 28 s on 16 vCPUs (AMD EPYC).", "Together these used 19 vCPU-minutes."]}}